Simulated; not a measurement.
{"formula": "HoP5", "space_group": "P2_1/m", "property": "Bader charges", "method": {"name": "r²SCAN, with Bader's analysis of the density", "program": "our DFT code", "known_error": "In our tests on ten compounds of lanthanides with 4f in the core, our DFT code's charge on the lanthanide was 0.03 to 0.08 e higher than VASP's, and no other element's differed by more."}, "notes": ["Sites are numbered by element in the order of the structure's list, and are given only where an element's atoms differ by 0.05 e or more.", "A Bader charge is not an oxidation state: in a salt it's usually smaller, and in an alloy it also counts how the atoms share the space.", "Our own script averages the atoms' charges, and gives any maximum of the density on a bond between two like atoms of a non-metal or metalloid to those atoms.", "The remaining notes are on the crystal's structure and ground state.", "Ho is calculated as trivalent, with its 4f electrons held in the core, so their moment and levels are left out. Its PAW file is pslibrary's, regenerated with an added f projector that was set by agreement with VASP."], "caution": "The crystal's structure or ground state is in some doubt; see the notes after the results.", "structure": {"cell": {"a": 4.945, "b": 9.382, "c": 5.342, "beta": 102.37}, "sites": [["Ho", "2e", 0.0028, 0.25, 0.3474], ["P", "2e", 0.278, 0.25, 0.893], ["P", "4f", 0.2866, 0.5289, 0.4037], ["P", "4f", 0.3842, 0.5924, 0.0445]], "relaxed_in": "r²SCAN", "starting_structure": "a calculated one from the Materials Project"}, "values": {"mean_charges_e": {"Ho": 1.82, "P": -0.36}, "charges_of_unlike_sites_e": {"P1": -0.48, "P2": -0.47, "P3": -0.2}, "mean_basin_volumes_Å3": {"Ho": 16.5, "P": 20.9}}, "ground_state": {"method": "r²SCAN", "program": "our DFT code", "energy_above_hull_meV_per_atom": 0, "magnetic_order_without_4f_moments": "none"}, "notes_on_the_results": {"notes": ["The remaining notes are on the crystal's structure and ground state.", "In r²SCAN, a gap as narrow as this crystal's is often half the real one, or less."]}, "run_times": {"this_property": ["Our DFT code, r²SCAN single point with Bader charges (12 atoms, 168 k-points): 22 s on 4 vCPUs (AMD EPYC)."]}}